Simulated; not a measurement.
{"material": "CaSi on InGaP₂(001)", "family": "semiconductors under one contact", "design": {"semiconductor": "InGaP2", "face": "(001)", "contact": "CaSi"}, "name": "CaSi on InGaP₂(001)", "semiconductor": "InGaP2", "semiconductor_face": "(001)", "contact": "CaSi", "contact_structure": "CrB type", "contact_space_group": "Cmcm", "spin": "none, so any magnetic order is left out", "terminating_element": null, "segregated_element": null, "method": "Periodic cells of alternating semiconductor and contact, each with two interfaces and its own orientation of the contact, which takes the strain. The learned potential PET-MAD chose each cell's endings and arrangement. Our DFT code then relaxed all but the semiconductor's middle in r²SCAN (PAW, 480 eV). A barrier joins r²SCAN's Fermi level to the bulk's HSE06 band edges through the electrostatic potential in that middle, with spin–orbit coupling in the valence edge. It and the interface energy are means of the cell's two interfaces. The interface energy is against the bulk semiconductor and the strained contact, whose strain energy is the learned potential's, at the chemical potentials given, which are in the middle of any range that is left free, and against the pure element for any added atoms. That with no reservoir has each cell at the potentials that favour it least, of those that the two crystals allow with the difference between the two mixed elements held as given. A relaxation has settled once its forces are under 0.12 eV/Å and the next step promises under 0.03 eV, or once they are under 0.35 eV/Å and two steps have gained under 0.03 eV.", "check_against_measurements": {"summary": "The calculated electron barriers were compared with 84 published values, for cleanly laid metals and a few silicides on 16 semiconductors, and their difference between two semiconductors under one contact was 0.42 eV off (root mean square), or 0.38 eV without two partly finished cases. Diamond, SiC, GaN and ZnO were then set aside, as their barriers had been 0.6 to 1.2 eV off in separate checks of changing the contact, and on the other eleven it was 0.30 eV off, against 0.58 eV for predicting none, with barriers that were 0.16 eV too low on average, and nearly 0.4 eV on ZnS, ZnTe and CdTe. The difference between two contacts on one III–V crystal was worse than predicting none, and so was that between two nitrides or other such compounds on Si or Ge. On Ge, counting a later comparison, six of the seven contacts that were calculated under 0.35 eV measure 0.49 to 0.60. The ordered alloys, InAs, GaSb, AlSb, AlP, BP, BAs, BeTe, CdSe, the polar faces of CdS, compound contacts on any of these but Si and Ge, hole barriers, interface energies and the effect of changing the face are unchecked.", "properties": {"electron barrier": {"bar": "missed, with an error in a change of 0.42 eV, against a bar of 0.40 and 1.50 for predicting no change, once two partly finished cases are counted", "least_change_taken_as_resolved": "0.45 eV"}}, "failed": {"a barrier's change between two contacts on one III–V crystal": "an error in a change of 0.22 eV, against a bar of 0.40 and 0.17 for predicting no change", "a barrier's change between two nitrides or other such compounds on Si or Ge": "an error in a change of 0.36 eV, against a bar of 0.40 and 0.26 for predicting no change"}}, "notes": ["every interface is clean and at 0 K; the search lets the outer 3 to 4 Å of each crystal mix, which for a reactive metal can take up most or all of the contact, as that may be only 11 Å thick", "the search is short and can miss the lowest arrangement, and the barriers have no image lowering or band bending", "the k-mesh is shifted to leave out the zone's centre, so states at a band's very edge aren't sampled; a negative barrier means that the Fermi level lies in the band, and its size is rough", "VASP supplied the band edges' small steps from the k-mesh to the true extrema, and the spin–orbit shift", "the two mixed elements' chemical potentials differ as the energies of formation of InP and GaP do, or as nearly as the contact allows", "InGaP₂ is an ordered crystal, which stands for the alloy with equal parts"], "caution": "Some of these results are doubtful; see the notes after them.", "electron_barrier_eV": 0.36, "hole_barrier_eV": 1.37, "hse06_band_gap_eV": 1.73, "interface_energy_J_per_m2": -0.45, "interface_energy_with_no_reservoir_J_per_m2": 0.24, "values_are": "means over the cells", "cells_without_a_result": 0, "barrier_standard_error_eV": 0.18, "barrier_standard_error_is": "from the difference between a cell's two interfaces", "chemical_potentials_against_the_elements_eV": {"In": -0.35, "Ga": -0.64, "P": -0.35, "Ca": -0.61, "Si": -0.61}, "cells": [{"contact_face": "(110)", "contact_strains_percent": [-2.6, -3.2], "area_angstrom2": 64.1, "formula": "Ca26Ga16In16P36Si18", "electron_barrier_eV": 0.32, "hole_barrier_eV": 1.42, "interface_energy_J_per_m2": -0.66, "rough_electron_barriers_at_the_semiconductors_upper_and_lower_faces_from_the_field_in_its_middle_eV": [0.6, 0.03], "k_mesh": [6, 2, 1], "largest_force_eV_per_angstrom": 0.041, "relaxation_settled": true, "thickest_mixed_layer_angstrom": 4.1, "contact_atoms": 44, "contact_atoms_over_3.6_angstrom_from_the_semiconductors": 29, "structure_from_the_learned_potential": {"lattice_angstrom": [[4.002, 4.002, 0.0], [-8.004, 8.004, 0.0], [-3.072, 3.357, 40.5]], "species": ["Si", "Si", "Si", "Si", "Si", "Si", "Ca", "Ca", "P", "Ca", "Ca", "Ca", "P", "Ca", "P", "P", "In", "In", "In", "In", "Ca", "P", "P", "P", "P", "Ga", "Ga", "Ga", "Ga", "P", "P", "P", "P", "In", "In", "In", "In", "P", "P", "P", "P", "Ga", "Ga", "Ga", "Ga", "P", "P", "P", "P", "In", "In", "In", "In", "P", "P", "P", "P", "Ga", "Ga", "Ga", "Ga", "P", "P", "P", "P", "In", "In", "In", "In", "P", "P", "P", "P", "Ga", "Ga", "Ga", "Ga", "Ca", "Ca", "P", "P", "P", "Ca", "P", "Ca", "Ca", "Ca", "Ca", "Si", "Si", "Si", "Si", "Si", "Si", "Ca", "Ca", "Ca", "Ca", "Ca", "Ca", "Si", "Si", "Si", "Si", "Si", "Si", "Ca", "Ca", "Ca", "Ca", "Ca", "Ca"], "cartesian_positions_angstrom": [[-5.569, 9.796, -16.222], [-2.809, 7.092, -16.173], [-0.287, 4.407, -16.062], [-5.094, 7.534, -15.872], [0.156, 2.074, -15.535], [-2.522, 4.879, -15.284], [2.146, 4.089, -14.429], [-0.586, 6.991, -14.125], [-5.69, 6.627, -13.949], [-3.833, 8.908, -13.623], [-0.643, 3.685, -12.989], [-7.368, 8.419, -12.575], [1.417, 5.853, -12.249], [-3.773, 5.61, -12.225], [2.357, 2.511, -12.039], [-2.012, 7.9, -11.499], [-2.136, 3.162, -10.068], [-5.789, 8.949, -9.974], [-2.093, 10.044, -9.869], [-1.874, 6.02, -9.725], [1.849, 4.087, -9.782], [-0.012, 2.002, -8.636], [0.167, 6.091, -8.309], [-4.081, 9.946, -8.319], [-4.019, 5.998, -8.313], [0.014, 8.055, -6.961], [-4.014, 7.972, -6.973], [-0.019, 0.049, -7.067], [0.007, 3.96, -7.047], [-2.0, 7.998, -5.702], [-6.045, 8.01, -5.737], [2.002, 3.998, -5.75], [-1.962, 4.005, -5.728], [-2.001, 6.003, -4.164], [-6.003, 6.003, -4.164], [2.001, 2.001, -4.164], [2.001, 6.003, -4.164], [0.0, 6.003, -2.616], [-4.002, 6.003, -2.616], [-4.002, 10.005, -2.616], [0.0, 2.001, -2.616], [0.0, 8.004, -1.308], [-4.002, 8.004, -1.308], [0.0, 0.0, -1.308], [0.0, 4.002, -1.308], [-2.001, 8.004, 0.0], [-6.003, 8.004, 0.0], [2.001, 4.002, 0.0], [-2.001, 4.002, 0.0], [-2.001, 6.003, 1.549], [-6.003, 6.003, 1.549], [2.001, 2.001, 1.549], [2.001, 6.003, 1.549], [0.0, 6.003, 3.098], [-4.002, 6.003, 3.098], [-4.002, 10.005, 3.098], [0.0, 2.001, 3.098], [0.0, 8.004, 4.406], [-4.002, 8.004, 4.406], [0.0, 0.0, 4.406], [0.0, 4.002, 4.406], [-1.995, 7.976, 5.69], [-6.0, 7.984, 5.733], [1.996, 4.03, 5.68], [-2.005, 4.005, 5.755], [1.997, 2.047, 7.2], [-5.967, 5.937, 7.26], [-1.982, 6.038, 7.297], [1.95, 5.97, 7.298], [-4.008, 9.933, 8.792], [0.009, 1.947, 8.807], [-3.975, 5.91, 8.889], [-0.025, 5.938, 8.963], [-4.761, 7.89, 9.971], [-7.308, 7.926, 10.015], [-0.761, 3.849, 10.095], [-3.31, 3.913, 10.207], [2.075, 2.464, 10.96], [-2.013, 6.393, 11.389], [-4.21, 8.196, 12.236], [0.006, 0.108, 12.261], [0.021, 3.879, 12.332], [-2.124, 10.043, 12.618], [-3.917, 4.152, 12.496], [1.913, 5.899, 12.851], [1.654, 1.939, 14.138], [-1.176, 4.747, 14.61], [-3.663, 7.301, 14.718], [-1.741, 9.353, 15.866], [3.595, 4.01, 15.844], [0.934, 6.657, 15.909], [1.323, 4.354, 16.364], [-4.042, 9.75, 16.409], [-1.326, 7.08, 16.498], [-3.336, 5.078, 17.728], [-6.01, 7.776, 17.649], [-0.642, 2.403, 17.63], [-2.561, 8.55, 18.849], [2.785, 3.183, 18.853], [0.124, 5.846, 18.85], [-4.525, 6.573, 20.127], [0.818, 1.206, 20.09], [-1.863, 3.878, 20.102], [-4.16, 4.272, 20.707], [-6.812, 6.935, 20.729], [-1.474, 1.581, 20.669], [-2.136, 6.304, 21.967], [-4.775, 8.974, 21.972], [0.559, 3.604, 21.89], [-5.356, 5.772, 23.183], [0.012, 0.398, 23.178], [-2.673, 3.055, 23.095]]}, "structure_relaxed_in_r2scan": {"lattice_angstrom": [[4.002, 4.002, 0.0], [-8.004, 8.004, 0.0], [-3.053, 3.391, 40.517]], "species": ["Si", "Si", "Si", "Si", "Si", "Si", "Ca", "Ca", "P", "Ca", "Ca", "Ca", "P", "Ca", "P", "P", "In", "In", "In", "In", "Ca", "P", "P", "P", "P", "Ga", "Ga", "Ga", "Ga", "P", "P", "P", "P", "In", "In", "In", "In", "P", "P", "P", "P", "Ga", "Ga", "Ga", "Ga", "P", "P", "P", "P", "In", "In", "In", "In", "P", "P", "P", "P", "Ga", "Ga", "Ga", "Ga", "P", "P", "P", "P", "In", "In", "In", "In", "P", "P", "P", "P", "Ga", "Ga", "Ga", "Ga", "Ca", "Ca", "P", "P", "P", "Ca", "P", "Ca", "Ca", "Ca", "Ca", "Si", "Si", "Si", "Si", "Si", "Si", "Ca", "Ca", "Ca", "Ca", "Ca", "Ca", "Si", "Si", "Si", "Si", "Si", "Si", "Ca", "Ca", "Ca", "Ca", "Ca", "Ca"], "cartesian_positions_angstrom": [[-5.574, 9.781, -16.231], [-2.815, 7.08, -16.181], [-0.304, 4.382, -16.065], [-5.127, 7.495, -15.875], [0.152, 2.051, -15.529], [-2.536, 4.869, -15.29], [2.139, 4.081, -14.44], [-0.589, 6.978, -14.121], [-5.694, 6.674, -13.897], [-3.817, 8.914, -13.675], [-0.685, 3.685, -13.042], [-7.377, 8.456, -12.568], [1.417, 5.84, -12.238], [-3.774, 5.613, -12.233], [2.407, 2.504, -12.02], [-2.012, 7.884, -11.504], [-2.156, 3.185, -10.075], [-5.781, 8.939, -9.949], [-2.115, 10.036, -9.921], [-1.87, 6.041, -9.731], [1.834, 4.095, -9.815], [-0.011, 1.998, -8.607], [0.172, 6.085, -8.304], [-4.07, 9.952, -8.314], [-4.026, 6.007, -8.32], [0.014, 8.055, -6.977], [-4.007, 7.979, -6.982], [-0.013, 0.048, -7.074], [0.011, 3.952, -7.056], [-1.996, 8.0, -5.698], [-6.037, 8.006, -5.724], [2.004, 4.0, -5.742], [-1.965, 4.008, -5.719], [-2.001, 6.003, -4.164], [-6.003, 6.003, -4.164], [2.001, 2.001, -4.164], [2.001, 6.003, -4.164], [0.0, 6.003, -2.616], [-4.002, 6.003, -2.616], [-4.002, 10.005, -2.616], [0.0, 2.001, -2.616], [0.0, 8.004, -1.308], [-4.002, 8.004, -1.308], [0.0, 0.0, -1.308], [0.0, 4.002, -1.308], [-2.001, 8.004, 0.0], [-6.003, 8.004, 0.0], [2.001, 4.002, 0.0], [-2.001, 4.002, 0.0], [-2.001, 6.003, 1.549], [-6.003, 6.003, 1.549], [2.001, 2.001, 1.549], [2.001, 6.003, 1.549], [0.0, 6.003, 3.098], [-4.002, 6.003, 3.098], [-4.002, 10.005, 3.098], [0.0, 2.001, 3.098], [0.0, 8.004, 4.406], [-4.002, 8.004, 4.406], [0.0, 0.0, 4.406], [0.0, 4.002, 4.406], [-1.994, 7.99, 5.678], [-6.0, 7.99, 5.735], [1.999, 4.037, 5.668], [-2.003, 4.007, 5.754], [2.008, 2.064, 7.21], [-5.966, 5.938, 7.27], [-1.97, 6.055, 7.3], [1.961, 5.967, 7.304], [-4.001, 9.944, 8.79], [0.02, 1.966, 8.786], [-3.968, 5.916, 8.858], [-0.011, 5.943, 8.951], [-4.737, 7.902, 9.945], [-7.313, 7.94, 9.981], [-0.742, 3.863, 10.078], [-3.315, 3.921, 10.165], [2.079, 2.427, 10.992], [-2.001, 6.368, 11.416], [-4.201, 8.194, 12.228], [0.019, 0.133, 12.212], [0.018, 3.888, 12.334], [-2.126, 10.037, 12.576], [-3.914, 4.167, 12.438], [1.9, 5.907, 12.798], [1.607, 1.906, 14.157], [-1.186, 4.708, 14.631], [-3.702, 7.289, 14.721], [-1.769, 9.354, 15.86], [3.562, 3.997, 15.887], [0.928, 6.635, 15.908], [1.301, 4.35, 16.409], [-4.06, 9.739, 16.426], [-1.337, 7.08, 16.478], [-3.348, 5.074, 17.699], [-6.025, 7.765, 17.634], [-0.663, 2.385, 17.636], [-2.566, 8.547, 18.839], [2.781, 3.178, 18.864], [0.107, 5.853, 18.848], [-4.53, 6.569, 20.11], [0.799, 1.197, 20.085], [-1.88, 3.872, 20.099], [-4.156, 4.29, 20.72], [-6.792, 6.951, 20.75], [-1.475, 1.59, 20.676], [-2.134, 6.31, 21.984], [-4.767, 8.984, 21.983], [0.559, 3.611, 21.905], [-5.356, 5.778, 23.216], [0.018, 0.41, 23.212], [-2.666, 3.063, 23.123]]}}, {"contact_face": "(110)", "contact_strains_percent": [3.3, 2.6], "area_angstrom2": 96.1, "formula": "Ca33Ga24In24P53Si24", "electron_barrier_eV": 0.3, "hole_barrier_eV": 1.44, "interface_energy_J_per_m2": -0.29, "rough_electron_barriers_at_the_semiconductors_upper_and_lower_faces_from_the_field_in_its_middle_eV": [0.04, 0.56], "k_mesh": [4, 2, 1], "largest_force_eV_per_angstrom": 0.071, "relaxation_settled": true, "thickest_mixed_layer_angstrom": 2.2, "contact_atoms": 57, "contact_atoms_over_3.6_angstrom_from_the_semiconductors": 40, "structure_from_the_learned_potential": {"lattice_angstrom": [[8.004, 0.0, 0.0], [0.0, 12.006, 0.0], [3.993, -0.38, 38.863]], "species": ["Si", "Si", "Si", "Si", "Si", "Si", "Si", "Si", "Ca", "Ca", "Ca", "Ca", "Ca", "Ca", "Ca", "Ca", "P", "P", "P", "P", "P", "P", "P", "In", "In", "In", "In", "In", "In", "P", "P", "P", "P", "P", "P", "Ga", "Ga", "Ga", "Ga", "Ga", "Ga", "P", "P", "P", "P", "P", "P", "In", "In", "In", "In", "In", "In", "P", "P", "P", "P", "P", "P", "Ga", "Ga", "Ga", "Ga", "Ga", "Ga", "P", "P", "P", "P", "P", "P", "In", "In", "In", "In", "In", "In", "P", "P", "P", "P", "P", "P", "Ga", "Ga", "Ga", "Ga", "Ga", "Ga", "P", "P", "P", "P", "P", "P", "In", "In", "In", "In", "In", "In", "P", "P", "P", "P", "P", "P", "Ca", "Ga", "Ga", "Ga", "Ga", "Ga", "Ga", "P", "P", "P", "P", "Ca", "Ca", "Ca", "Ca", "Ca", "Ca", "Ca", "Ca", "Si", "Si", "Si", "Si", "Si", "Si", "Si", "Si", "Ca", "Ca", "Ca", "Ca", "Ca", "Ca", "Ca", "Ca", "Si", "Si", "Si", "Si", "Si", "Si", "Si", "Si", "Ca", "Ca", "Ca", "Ca", "Ca", "Ca", "Ca", "Ca"], "cartesian_positions_angstrom": [[4.004, 2.458, -15.915], [0.001, 2.449, -15.832], [-0.0, 8.433, -15.647], [4.003, 8.474, -15.609], [2.014, 7.023, -15.265], [5.992, 7.023, -15.264], [2.031, 1.155, -15.162], [5.977, 1.155, -15.163], [2.06, 4.116, -14.5], [5.948, 4.116, -14.499], [6.064, 9.83, -13.616], [1.943, 9.827, -13.618], [4.005, 1.665, -12.763], [4.003, 6.622, -12.737], [0.001, 6.587, -12.729], [0.002, 2.213, -12.712], [0.003, 11.566, -12.441], [2.057, 4.055, -11.714], [5.947, 4.054, -11.712], [2.006, 8.035, -11.426], [6.0, 8.035, -11.426], [1.919, 11.955, -11.392], [6.092, 11.953, -11.39], [5.992, 5.998, -9.907], [2.011, 5.998, -9.907], [1.983, 2.161, -9.9], [6.026, 2.159, -9.9], [1.993, 9.937, -9.801], [6.012, 9.935, -9.799], [4.004, 2.018, -8.381], [-0.001, 5.981, -8.36], [0.002, 2.051, -8.337], [4.001, 5.98, -8.344], [4.002, 10.01, -8.287], [0.001, 10.006, -8.272], [0.003, 0.009, -7.02], [0.003, 4.032, -7.006], [0.002, 7.99, -7.017], [4.005, 12.008, -7.024], [4.005, 4.011, -7.022], [4.004, 7.995, -7.015], [6.005, 0.016, -5.723], [6.003, 3.998, -5.718], [6.006, 7.992, -5.716], [2.006, 12.022, -5.723], [2.009, 3.998, -5.718], [2.003, 7.992, -5.716], [6.003, 10.005, -4.164], [6.003, 2.001, -4.164], [6.003, 6.003, -4.164], [2.001, 10.005, -4.164], [2.001, 2.001, -4.164], [2.001, 6.003, -4.164], [8.004, 10.005, -2.616], [0.0, 2.001, -2.616], [0.0, 6.003, -2.616], [4.002, 10.005, -2.616], [4.002, 2.001, -2.616], [4.002, 6.003, -2.616], [0.0, 0.0, -1.308], [0.0, 4.002, -1.308], [0.0, 8.004, -1.308], [4.002, 12.006, -1.308], [4.002, 4.002, -1.308], [4.002, 8.004, -1.308], [6.003, 0.0, 0.0], [6.003, 4.002, 0.0], [6.003, 8.004, 0.0], [2.001, 12.006, 0.0], [2.001, 4.002, 0.0], [2.001, 8.004, 0.0], [6.003, 10.005, 1.549], [6.003, 2.001, 1.549], [6.003, 6.003, 1.549], [2.001, 10.005, 1.549], [2.001, 2.001, 1.549], [2.001, 6.003, 1.549], [8.004, 10.005, 3.098], [0.0, 2.001, 3.098], [0.0, 6.003, 3.098], [4.002, 10.005, 3.098], [4.002, 2.001, 3.098], [4.002, 6.003, 3.098], [0.0, 0.0, 4.406], [0.0, 4.002, 4.406], [0.0, 8.004, 4.406], [4.002, 12.006, 4.406], [4.002, 4.002, 4.406], [4.002, 8.004, 4.406], [6.003, -0.164, 5.735], [6.004, 4.024, 5.702], [6.003, 8.137, 5.75], [2.002, 11.885, 5.736], [2.001, 4.024, 5.662], [2.002, 8.08, 5.765], [5.997, 1.894, 7.06], [1.996, 1.973, 7.079], [6.0, 6.119, 7.157], [1.998, 6.018, 7.194], [1.998, 9.994, 7.491], [6.0, 9.996, 7.545], [3.952, 2.036, 8.646], [0.038, 2.031, 8.645], [0.016, 5.907, 8.753], [3.982, 5.908, 8.753], [8.011, 9.992, 9.203], [3.988, 9.994, 9.203], [6.0, 3.89, 9.4], [3.983, 0.297, 10.224], [0.003, 0.294, 10.224], [0.702, 3.863, 10.234], [3.294, 3.866, 10.241], [0.002, 7.701, 10.286], [3.993, 7.701, 10.286], [5.997, 0.877, 11.489], [1.994, 0.784, 11.535], [5.999, 7.325, 11.636], [1.997, 7.364, 11.655], [5.994, 10.174, 12.343], [1.992, 10.14, 12.388], [5.994, 4.426, 12.582], [1.991, 4.539, 12.681], [3.986, 1.463, 13.5], [0.002, 1.462, 13.501], [4.008, 7.49, 13.752], [7.984, 7.491, 13.752], [4.002, 10.412, 14.718], [7.991, 10.412, 14.718], [7.979, 4.426, 14.892], [4.012, 4.425, 14.89], [5.997, 3.008, 15.38], [1.995, 3.021, 15.394], [5.997, 9.101, 15.463], [1.994, 9.104, 15.464], [5.996, 0.031, 16.581], [5.995, 6.048, 16.622], [1.994, 0.03, 16.584], [1.993, 6.042, 16.619], [3.994, 9.293, 17.771], [3.996, 3.277, 17.764], [7.997, 9.294, 17.771], [7.997, 3.277, 17.766], [3.994, 6.31, 18.959], [3.994, 0.227, 18.96], [7.996, 6.312, 18.959], [7.996, 0.225, 18.957], [5.992, 4.902, 19.478], [5.995, 10.876, 19.592], [1.998, 4.903, 19.48], [1.996, 10.877, 19.593], [5.988, 1.84, 20.7], [5.993, 7.903, 20.783], [2.0, 1.841, 20.699], [1.996, 7.903, 20.783], [3.994, 11.08, 22.036], [3.995, 5.158, 21.796], [7.996, 11.076, 22.015], [7.997, 5.16, 21.771]]}, "structure_relaxed_in_r2scan": {"lattice_angstrom": [[8.004, 0.0, 0.0], [0.0, 12.006, 0.0], [3.993, -0.418, 38.88]], "species": ["Si", "Si", "Si", "Si", "Si", "Si", "Si", "Si", "Ca", "Ca", "Ca", "Ca", "Ca", "Ca", "Ca", "Ca", "P", "P", "P", "P", "P", "P", "P", "In", "In", "In", "In", "In", "In", "P", "P", "P", "P", "P", "P", "Ga", "Ga", "Ga", "Ga", "Ga", "Ga", "P", "P", "P", "P", "P", "P", "In", "In", "In", "In", "In", "In", "P", "P", "P", "P", "P", "P", "Ga", "Ga", "Ga", "Ga", "Ga", "Ga", "P", "P", "P", "P", "P", "P", "In", "In", "In", "In", "In", "In", "P", "P", "P", "P", "P", "P", "Ga", "Ga", "Ga", "Ga", "Ga", "Ga", "P", "P", "P", "P", "P", "P", "In", "In", "In", "In", "In", "In", "P", "P", "P", "P", "P", "P", "Ca", "Ga", "Ga", "Ga", "Ga", "Ga", "Ga", "P", "P", "P", "P", "Ca", "Ca", "Ca", "Ca", "Ca", "Ca", "Ca", "Ca", "Si", "Si", "Si", "Si", "Si", "Si", "Si", "Si", "Ca", "Ca", "Ca", "Ca", "Ca", "Ca", "Ca", "Ca", "Si", "Si", "Si", "Si", "Si", "Si", "Si", "Si", "Ca", "Ca", "Ca", "Ca", "Ca", "Ca", "Ca", "Ca"], "cartesian_positions_angstrom": [[4.004, 2.48, -15.927], [0.001, 2.488, -15.864], [0.001, 8.434, -15.666], [4.004, 8.478, -15.632], [2.016, 7.019, -15.254], [5.99, 7.019, -15.254], [2.017, 1.184, -15.15], [5.99, 1.184, -15.151], [2.064, 4.143, -14.49], [5.944, 4.143, -14.49], [6.068, 9.851, -13.637], [1.939, 9.85, -13.638], [4.004, 1.66, -12.781], [4.003, 6.655, -12.757], [0.002, 6.611, -12.768], [0.002, 2.26, -12.737], [0.001, 11.622, -12.436], [2.06, 4.056, -11.687], [5.946, 4.056, -11.687], [1.996, 8.044, -11.434], [6.011, 8.043, -11.434], [1.928, 11.94, -11.384], [6.079, 11.939, -11.384], [5.999, 5.998, -9.937], [2.007, 5.999, -9.937], [1.977, 2.143, -9.928], [6.029, 2.143, -9.928], [1.998, 9.93, -9.808], [6.008, 9.929, -9.808], [4.003, 1.999, -8.389], [0.001, 5.983, -8.358], [0.001, 2.036, -8.337], [4.003, 5.981, -8.351], [4.003, 9.996, -8.274], [0.001, 9.995, -8.265], [0.002, 0.003, -7.028], [0.001, 4.022, -7.02], [0.001, 7.982, -7.02], [4.003, 12.005, -7.032], [4.003, 4.0, -7.044], [4.003, 7.982, -7.02], [6.003, 0.014, -5.713], [5.998, 3.998, -5.714], [6.003, 7.99, -5.704], [2.003, 12.02, -5.713], [2.008, 3.998, -5.714], [2.003, 7.99, -5.704], [6.003, 10.005, -4.164], [6.003, 2.001, -4.164], [6.003, 6.003, -4.164], [2.001, 10.005, -4.164], [2.001, 2.001, -4.164], [2.001, 6.003, -4.164], [8.004, 10.005, -2.616], [0.0, 2.001, -2.616], [0.0, 6.003, -2.616], [4.002, 10.005, -2.616], [4.002, 2.001, -2.616], [4.002, 6.003, -2.616], [0.0, 0.0, -1.308], [0.0, 4.002, -1.308], [0.0, 8.004, -1.308], [4.002, 12.006, -1.308], [4.002, 4.002, -1.308], [4.002, 8.004, -1.308], [6.003, 0.0, 0.0], [6.003, 4.002, 0.0], [6.003, 8.004, 0.0], [2.001, 12.006, 0.0], [2.001, 4.002, 0.0], [2.001, 8.004, 0.0], [6.003, 10.005, 1.549], [6.003, 2.001, 1.549], [6.003, 6.003, 1.549], [2.001, 10.005, 1.549], [2.001, 2.001, 1.549], [2.001, 6.003, 1.549], [8.004, 10.005, 3.098], [0.0, 2.001, 3.098], [0.0, 6.003, 3.098], [4.002, 10.005, 3.098], [4.002, 2.001, 3.098], [4.002, 6.003, 3.098], [0.0, 0.0, 4.406], [0.0, 4.002, 4.406], [0.0, 8.004, 4.406], [4.002, 12.006, 4.406], [4.002, 4.002, 4.406], [4.002, 8.004, 4.406], [6.003, -0.158, 5.726], [6.003, 4.02, 5.703], [6.003, 8.136, 5.737], [2.001, 11.894, 5.726], [2.001, 4.027, 5.656], [2.001, 8.09, 5.746], [6.0, 1.888, 7.081], [1.999, 1.976, 7.094], [6.001, 6.121, 7.162], [1.999, 6.034, 7.191], [1.998, 10.0, 7.5], [6.0, 9.997, 7.55], [3.957, 2.053, 8.647], [0.039, 2.051, 8.646], [0.019, 5.916, 8.735], [3.979, 5.916, 8.736], [8.01, 10.01, 9.181], [3.99, 10.01, 9.181], [6.001, 3.899, 9.406], [3.987, 0.309, 10.234], [0.006, 0.309, 10.234], [0.701, 3.905, 10.212], [3.296, 3.907, 10.214], [0.002, 7.734, 10.263], [3.993, 7.734, 10.263], [5.998, 0.895, 11.489], [1.996, 0.82, 11.53], [5.999, 7.362, 11.605], [1.997, 7.394, 11.622], [5.997, 10.193, 12.403], [1.994, 10.167, 12.438], [5.996, 4.417, 12.611], [1.993, 4.528, 12.697], [3.987, 1.403, 13.587], [0.002, 1.404, 13.586], [4.009, 7.466, 13.768], [7.985, 7.466, 13.768], [4.0, 10.424, 14.737], [7.993, 10.423, 14.736], [7.984, 4.462, 14.898], [4.008, 4.462, 14.897], [5.996, 3.012, 15.409], [1.994, 3.016, 15.424], [5.997, 9.111, 15.466], [1.994, 9.111, 15.464], [5.996, 0.046, 16.597], [5.996, 6.067, 16.61], [1.994, 0.046, 16.598], [1.994, 6.062, 16.604], [3.994, 9.272, 17.793], [3.994, 3.226, 17.766], [7.998, 9.273, 17.795], [7.997, 3.225, 17.77], [3.994, 6.272, 18.946], [3.995, 0.204, 18.962], [7.997, 6.273, 18.945], [7.996, 0.204, 18.957], [5.992, 4.883, 19.498], [5.996, 10.858, 19.624], [1.997, 4.886, 19.498], [1.994, 10.859, 19.624], [5.988, 1.835, 20.696], [5.996, 7.907, 20.798], [2.002, 1.836, 20.697], [1.993, 7.907, 20.798], [3.995, 11.044, 22.053], [3.994, 5.105, 21.823], [7.997, 11.046, 22.041], [7.997, 5.111, 21.796]]}}, {"contact_face": "(001)", "contact_strains_percent": [3.8, -4.8], "area_angstrom2": 48.0, "formula": "Ca18Ga12In12P27Si13", "electron_barrier_eV": 0.46, "hole_barrier_eV": 1.27, "interface_energy_J_per_m2": -0.4, "rough_electron_barriers_at_the_semiconductors_upper_and_lower_faces_from_the_field_in_its_middle_eV": [0.1, 0.83], "k_mesh": [6, 4, 1], "largest_force_eV_per_angstrom": 0.086, "relaxation_settled": true, "thickest_mixed_layer_angstrom": 3.6, "contact_atoms": 31, "contact_atoms_over_3.6_angstrom_from_the_semiconductors": 19, "structure_from_the_learned_potential": {"lattice_angstrom": [[4.002, 4.002, 0.0], [-8.004, 4.002, 0.0], [5.187, 0.389, 39.994]], "species": ["Si", "Si", "Ca", "Ca", "P", "Ca", "Ca", "In", "P", "P", "In", "In", "Ca", "P", "P", "P", "Ga", "Ga", "Ga", "P", "P", "P", "In", "In", "In", "P", "P", "P", "Ga", "Ga", "Ga", "P", "P", "P", "In", "In", "In", "P", "P", "P", "Ga", "Ga", "Ga", "P", "P", "P", "In", "In", "In", "P", "P", "P", "Ga", "Ga", "Ga", "P", "P", "P", "Ca", "Ca", "Ca", "Si", "Si", "Ca", "Si", "Ca", "Ca", "Ca", "Si", "Si", "Si", "Si", "Ca", "Ca", "Ca", "Ca", "Si", "Si", "Si", "Si", "Ca", "Ca"], "cartesian_positions_angstrom": [[-6.365, 3.901, -15.042], [-2.415, 1.924, -14.827], [-1.278, 4.843, -14.809], [2.584, 2.897, -14.83], [-3.034, 6.648, -13.288], [-4.565, 4.241, -12.625], [-0.245, 1.051, -12.472], [0.835, 5.423, -12.038], [1.718, 2.938, -12.041], [-1.812, 5.323, -11.98], [-1.931, 6.891, -9.774], [-6.02, 5.8, -9.762], [-2.009, 3.575, -9.606], [-3.955, 1.979, -8.404], [-3.928, 5.998, -8.362], [-0.104, 1.991, -8.387], [-4.021, 3.929, -6.979], [-0.019, 0.04, -7.04], [0.053, 3.978, -7.037], [-6.022, 4.009, -5.714], [2.014, 3.999, -5.708], [-1.981, 3.997, -5.721], [-2.001, 6.003, -4.164], [2.001, 2.001, -4.164], [-2.001, 2.001, -4.164], [-4.002, 2.001, -2.616], [-4.002, 6.003, -2.616], [0.0, 2.001, -2.616], [-4.002, 4.002, -1.308], [0.0, 0.0, -1.308], [0.0, 4.002, -1.308], [-6.003, 4.002, 0.0], [2.001, 4.002, 0.0], [-2.001, 4.002, 0.0], [-2.001, 6.003, 1.549], [2.001, 2.001, 1.549], [-2.001, 2.001, 1.549], [-4.002, 2.001, 3.098], [-4.002, 6.003, 3.098], [0.0, 2.001, 3.098], [-4.002, 4.002, 4.406], [0.0, 0.0, 4.406], [0.0, 4.002, 4.406], [-6.004, 3.985, 5.726], [2.005, 4.0, 5.726], [-2.002, 4.004, 5.716], [1.99, 1.99, 7.245], [-1.977, 2.012, 7.247], [-2.015, 5.988, 7.27], [0.02, 5.961, 8.798], [-4.033, 6.002, 8.838], [0.01, 2.013, 8.833], [-4.162, 3.948, 10.033], [-0.031, 0.027, 10.129], [0.126, 4.005, 10.163], [-1.928, 3.952, 11.435], [-6.063, 3.932, 11.56], [1.973, 4.035, 11.724], [-4.161, 5.918, 12.387], [-3.851, 2.326, 12.721], [0.047, 1.895, 12.741], [-1.672, 4.388, 13.658], [-5.722, 5.114, 15.226], [1.112, 3.914, 15.206], [-1.801, 2.724, 15.326], [-2.896, 6.206, 15.48], [-4.117, 3.308, 17.178], [-0.042, 1.232, 17.219], [-1.234, 4.218, 17.198], [-5.225, 6.306, 17.305], [-1.819, 2.915, 19.206], [-5.798, 4.94, 19.242], [1.077, 3.978, 19.201], [-2.917, 5.964, 19.236], [-4.12, 3.255, 21.19], [-0.097, 1.242, 21.175], [-1.217, 4.283, 21.166], [-5.226, 6.272, 21.194], [-1.799, 2.922, 23.085], [-5.825, 4.966, 23.178], [1.139, 3.954, 23.155], [-2.98, 5.994, 23.2]]}, "structure_relaxed_in_r2scan": {"lattice_angstrom": [[4.002, 4.002, 0.0], [-8.004, 4.002, 0.0], [5.23, 0.373, 40.016]], "species": ["Si", "Si", "Ca", "Ca", "P", "Ca", "Ca", "In", "P", "P", "In", "In", "Ca", "P", "P", "P", "Ga", "Ga", "Ga", "P", "P", "P", "In", "In", "In", "P", "P", "P", "Ga", "Ga", "Ga", "P", "P", "P", "In", "In", "In", "P", "P", "P", "Ga", "Ga", "Ga", "P", "P", "P", "In", "In", "In", "P", "P", "P", "Ga", "Ga", "Ga", "P", "P", "P", "Ca", "Ca", "Ca", "Si", "Si", "Ca", "Si", "Ca", "Ca", "Ca", "Si", "Si", "Si", "Si", "Ca", "Ca", "Ca", "Ca", "Si", "Si", "Si", "Si", "Ca", "Ca"], "cartesian_positions_angstrom": [[-6.438, 3.937, -15.057], [-2.483, 1.943, -14.805], [-1.36, 4.876, -14.826], [2.571, 2.919, -14.839], [-3.042, 6.698, -13.263], [-4.552, 4.227, -12.65], [-0.243, 1.117, -12.517], [0.82, 5.379, -12.06], [1.79, 2.919, -12.047], [-1.816, 5.302, -11.972], [-1.915, 6.864, -9.783], [-5.998, 5.783, -9.769], [-2.035, 3.523, -9.647], [-3.94, 1.965, -8.37], [-3.91, 5.99, -8.344], [-0.093, 1.982, -8.384], [-4.002, 3.923, -6.976], [-0.018, 0.024, -7.042], [0.053, 3.966, -7.033], [-6.017, 4.012, -5.71], [2.016, 3.998, -5.699], [-1.973, 3.997, -5.705], [-2.001, 6.003, -4.164], [2.001, 2.001, -4.164], [-2.001, 2.001, -4.164], [-4.002, 2.001, -2.616], [-4.002, 6.003, -2.616], [0.0, 2.001, -2.616], [-4.002, 4.002, -1.308], [0.0, 0.0, -1.308], [0.0, 4.002, -1.308], [-6.003, 4.002, 0.0], [2.001, 4.002, 0.0], [-2.001, 4.002, 0.0], [-2.001, 6.003, 1.549], [2.001, 2.001, 1.549], [-2.001, 2.001, 1.549], [-4.002, 2.001, 3.098], [-4.002, 6.003, 3.098], [0.0, 2.001, 3.098], [-4.002, 4.002, 4.406], [0.0, 0.0, 4.406], [0.0, 4.002, 4.406], [-6.003, 3.984, 5.722], [2.005, 4.001, 5.721], [-2.004, 4.006, 5.712], [1.994, 1.986, 7.256], [-1.977, 2.013, 7.255], [-2.019, 5.988, 7.284], [0.018, 5.966, 8.794], [-4.034, 6.006, 8.845], [0.012, 2.027, 8.828], [-4.133, 3.944, 10.053], [-0.045, 0.043, 10.131], [0.113, 4.017, 10.175], [-1.925, 3.95, 11.448], [-6.071, 3.944, 11.545], [1.968, 4.056, 11.729], [-4.168, 5.926, 12.397], [-3.869, 2.367, 12.778], [0.048, 1.906, 12.762], [-1.658, 4.394, 13.642], [-5.694, 5.123, 15.189], [1.097, 3.923, 15.207], [-1.824, 2.718, 15.316], [-2.863, 6.193, 15.488], [-4.126, 3.293, 17.174], [-0.048, 1.235, 17.186], [-1.245, 4.212, 17.197], [-5.227, 6.308, 17.285], [-1.819, 2.932, 19.202], [-5.801, 4.946, 19.221], [1.086, 3.97, 19.178], [-2.925, 5.954, 19.23], [-4.129, 3.251, 21.21], [-0.103, 1.245, 21.175], [-1.213, 4.278, 21.152], [-5.233, 6.252, 21.196], [-1.795, 2.934, 23.075], [-5.838, 4.964, 23.194], [1.123, 3.947, 23.158], [-2.98, 5.99, 23.211]]}}], "notes_on_the_results": {"notes": ["in cells 1, 2 and 3 the two interfaces together are rich in the semiconductor's anions, as the search could choose among a face's endings and add atoms; a real contact with fewer to draw on could have another barrier", "at electron barriers under 0.15 eV the Fermi level is inside r²SCAN's own conduction band, whose electrons may hold the barrier up", "in all of its cells the two crystals have mixed, so the interface isn't abrupt: the barrier there is that of the mixed layer found, and not of the contact's own crystal and face, and the interface energy includes the heat of that reaction, as far as this thin cell and short search let it go", "the search could add or remove atoms at the chemical potentials given, as if from a reservoir, and the interface energy includes what that gained; had the two crystals been their only source, with pure elements left over or the alloy's proportions shifted, the same cells would give 0.24 J/m², or less if those elements reacted in turn", "along (001) this ordered alloy is a stack of pure planes, and the search tried only three of each face's four endings, so which parent compound's layer meets the contact, and a surplus of up to a plane, may come from that limit or from only a slight preference"]}, "run_times": ["structure search with the learned potential PET-MAD, 4 runs (82 to 158 atoms): 462 to 811 s each on 16 vCPUs (AMD EPYC).", "r²SCAN relaxation in our DFT code, 3 runs (82 to 158 atoms): 65 to 130 s each on 16 vCPUs (AMD EPYC).", "r²SCAN single point in our DFT code (112 atoms): 279 s on 16 vCPUs (AMD EPYC).", "r²SCAN single point in our DFT code, 2 runs (82 to 158 atoms): 107 to 167 s each on 16 vCPUs (AMD EPYC)."]}